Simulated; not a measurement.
{"formula": "KAsSe2", "space_group": "Cc", "property": "effective masses", "method": {"name": "r²SCAN+rVV10 without spin–orbit coupling or phonons, as the bare bands' conductivity masses, averaged over each edge's carriers at 300 K", "program": "The DFT code and BoltzTraP2 26.3.1", "known_error": "We have no test on bands as narrow as its holes', whose masses depend strongly on the functional, and whose real carriers often hop as small polarons, while in our tests the electrons' masses of 12 semiconductors were 8% off HSE06's."}, "notes": ["A carrier's mass is the harmonic mean over directions.", "The distance to the next band is the least at one k-point, among the states within 0.1 eV of the edge.", "Coordinates of k are in the reciprocal axes of the conventional cell.", "The remaining notes are on the crystal's structure and ground state.", "The gap in r²SCAN+rVV10 is typically 20 to 30% too narrow, by our tests."], "values": {"electron_mass_mₑ": 0.91, "electron_masses_by_direction_mₑ": {"along b": 0.64, "at 3° from a": 0.87, "at 3° from the normal to the ab plane": 1.7}, "electron_density_of_states_mass_mₑ": 1.2, "effective_density_of_conduction_states_at_300_K_per_cm3": 3.5e+19, "conduction_bottom_at": "near k = (0.05, 1, 0.16)", "distance_to_the_next_conduction_band_eV": 0.0, "hole_mass_mₑ": 3.5, "hole_masses_by_direction_mₑ": {"at 8° from the normal to the bc plane": 1.9, "along b": 4.8, "at 8° from c": 9.8}, "hole_density_of_states_mass_mₑ": 5.8, "effective_density_of_valence_states_at_300_K_per_cm3": 3.5e+20, "valence_top_at": "near k = (0, 0.35, 0)", "distance_to_the_next_valence_band_eV": 0.0}, "structure": {"cell": {"a": 7.725, "b": 10.443, "c": 12.548, "beta": 106.95}, "sites": [["K", "4a", 0, 0.0304, 0], ["K", "4a", 0.205, 0.2778, 0.7652], ["As", "4a", 0.1005, 0.4086, 0.092], ["As", "4a", 0.2771, 0.1775, 0.3233], ["Se", "4a", 0.0565, 0.0242, 0.2613], ["Se", "4a", 0.106, 0.3786, 0.2885], ["Se", "4a", 0.3022, 0.2615, 0.0567], ["Se", "4a", 0.3045, 0.1973, 0.5234]], "relaxed_in": "r²SCAN+rVV10", "starting_structure": "a measured one from the Crystallography Open Database"}, "ground_state": {"method": "r²SCAN+rVV10", "program": "dft", "energy_above_hull_meV_per_atom": 0, "magnetic_order": "none"}, "run_times": {"this_property": ["r²SCAN+rVV10 single point with band energies, 6 runs (16 atoms, 24 k-points): from 23 s (bands at 44 k-points) to 87 s (bands at 320 k-points) on 16 vCPUs (AMD EPYC), summing to 5.8 min.", "r²SCAN+rVV10 single point with band energies (16 atoms, 24 k-points, bands at 2 k-points): 17 s on 4 vCPUs (AMD EPYC).", "BoltzTraP2, band interpolation and Boltzmann transport (16 atoms, 9 bands, 617 irreducible k-points): 23 s on 4 vCPUs (Intel Xeon).", "Together these used 95 vCPU-minutes."]}}